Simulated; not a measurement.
{"material": "P6₃/mmc Co(10-11) on Fm-3m Rh(111)", "family": "joints between two conductors", "design": {"substrate": "Rh", "film": "Co", "fit": 1}, "method": "One abrupt interface between two stoichiometric slabs in vacuum, at 0 K, with the film strained to the substrate. Indices are on the axes of each space group's standard setting. Each crystal was relaxed beforehand in r²SCAN+rVV10 in VASP. The learned potential PET-MAD ranked its faces and endings, and with D3 chose the arrangement, and but for magnetic metals and some other magnets set the film's thinning and inner displacements and each slab's far face, which DFT holds as they are. r²SCAN+rVV10 in our DFT code (PAW, 480 eV, dipole correction) relaxed up to 6 Å on each side of the interface, and the same atoms of each slab alone, for up to three pairs of endings. The values are those of the pair with the highest work of separation less the cost of its two cuts, which is the potential's less what the bare slabs gain in DFT.", "check_against_measurements": {"summary": "The works were compared with published values for 30 pairs. The 6 pairs of solid elements, whose values rest on estimated surface energies, were 0.27 J/m² off (root mean square), but the 24 of a metal on a carbide, nitride or boride, mostly measured as liquid drops and then raised by 28% (the median by which the solid metals' calculated surface energies exceed their liquids' measured surface tensions), were 1.3 J/m² too high on average, and their differences hardly beat predicting none (1.15 against 1.26 J/m²). The work functions of 41 faces, nearly all of elements, were 0.31 eV off, and 0.11 eV too low on average. Works between other compounds, and the distance, are unchecked. About a fifth of the library was added after this comparison: most of its magnets, ordered alloys and semimetals, every crystal of over 24 atoms, and those with Pr, Nd or a noble gas.", "properties": {"work of separation": {"bar": "missed, with an error in a change of 1.18 J/m², against a bar of 0.45 and 1.44 for predicting no change", "least_change_taken_as_resolved": "1.45 J/m²"}, "contact potential": {"bar": "missed, with an error in a change of 0.41 eV, against a bar of 0.30 and 0.82 for predicting no change", "least_change_taken_as_resolved": "0.45 eV"}}}, "warnings": ["Nothing tests how far the two crystals would react in time, or whether this interface could be grown. Other faces, endings or oxygen contents can give very different values."], "substrate": {"formula": "Rh", "space_group": "Fm-3m", "lattice_lengths_A": [3.795, 3.795, 3.795], "face": "(111)", "cells_in_the_ending": 1, "outer_planes_before_relaxing": "Rh, Rh at 2.2 Å", "bare_work_function_eV": 5.23}, "film": {"formula": "Co", "space_group": "P6_3/mmc", "lattice_lengths_A": [2.466, 2.466, 4.003], "face": "(10-11)", "cells_in_the_ending": 1, "outer_planes_before_relaxing": "Co, Co at 0.3 Å, Co at 1.9 Å, Co at 2.2 Å", "note": "The lattice lengths are the unstrained crystal's, and the bare levels the strained film's.", "bare_work_function_eV": 4.93}, "fit": "4 cells of Co(10-11) on 7 of Rh(111), with [11-2-3] along [1-21], in 43.6 Å² and 98 atoms; the film is strained by +0.0% and −2.5% in the plane and +1.4% along its normal", "values": {"work_of_separation_J_per_m2": 5.12, "shortest_distance_across_A": 2.41, "contact_potential_eV": -0.3}, "standard_errors": {}, "definitions": {"work_of_separation_J_per_m2": "The energy to part the interface into two relaxed slabs, with the film still strained.", "shortest_distance_across_A": "The shortest distance between an atom of the substrate and one of the film.", "contact_potential_eV": "The film's work function less the substrate's, on the bare faces that join."}, "search": ["the learned potential PET-MAD, with D3's dispersion, relaxed 32 placings, and has a work of separation of 5.02 J/m² for this one", "Co ends, before relaxing and in one cell of its face, in Co, Co at 0.3 Å, Co at 1.9 Å, Co at 2.2 Å", "the potential has no spin, and was given Ni in place of Co", "in the search, ferromagnetic Co kept its bulk's structure throughout"], "other_endings": [], "bonding": "shortest distance across 2.41 Å (Co–Rh, the film's atom first); contacts within 1.17 times their covalent radii and 0.7 Å of both atoms' shortest: Co–Rh 52.7 per nm² at 2.41–3.06 Å", "structure": {"cell_A": [[0.0, 4.647, 0.0], [-9.391, -2.324, 0.0], [0.0, 0.0, 38.4]], "symbols": "Rh Rh Rh Rh Rh Rh Rh Rh Rh Rh Rh Rh Rh Rh Rh Rh Rh Rh Rh Rh Rh Rh Rh Rh Rh Rh Rh Rh Rh Rh Rh Rh Rh Rh Rh Rh Rh Rh Rh Rh Rh Rh Co Co Co Co Co Co Co Co Co Co Co Co Co Co Co Co Co Co Co Co Co Co Co Co Co Co Co Co Co Co Co Co Co Co Co Co Co Co Co Co Co Co Co Co Co Co Co Co Co Co Co Co Co Co Co Co", "substrate_atoms": 42, "positions_from_the_learned_potential_A": [[-6.71, 0.77, 6.89], [-8.05, 1.55, 9.03], [-8.04, 0.0, 11.19], [-6.7, 0.78, 13.39], [-8.03, 1.56, 15.57], [-8.06, 0.03, 17.75], [-4.02, 0.77, 6.89], [-5.37, 1.55, 9.03], [-5.36, 0.0, 11.19], [-4.02, 0.78, 13.4], [-5.37, 1.56, 15.6], [-5.32, -0.06, 17.7], [-5.36, 3.1, 6.89], [-6.71, -0.78, 9.03], [-6.7, 2.33, 11.19], [-5.37, 3.1, 13.39], [-6.7, -0.77, 15.58], [-6.73, 2.38, 17.84], [-1.34, 0.77, 6.89], [-2.68, 1.55, 9.03], [-2.68, 0.0, 11.19], [-1.33, 0.78, 13.39], [-2.69, 1.56, 15.57], [-2.65, -0.02, 17.63], [-2.68, 3.1, 6.89], [-4.02, -0.78, 9.03], [-4.02, 2.33, 11.19], [-2.67, 3.1, 13.38], [-4.02, -0.79, 15.55], [-4.05, 2.29, 17.85], [-8.05, -1.55, 6.89], [-9.39, -0.78, 9.03], [-9.38, -2.32, 11.19], [-8.04, -1.54, 13.39], [-9.39, -0.75, 15.56], [-0.0, 0.05, 17.67], [-9.39, 0.77, 6.89], [-1.34, 3.87, 9.03], [-1.34, 2.33, 11.19], [-9.37, 0.78, 13.37], [-1.32, 3.87, 15.53], [-1.38, 2.34, 17.76], [-1.42, 3.89, 31.51], [-9.1, -1.36, 31.19], [-0.51, 2.63, 29.6], [-1.14, 0.29, 29.28], [-8.99, -0.95, 27.69], [-0.23, 3.68, 27.37], [-1.03, 0.7, 25.78], [-1.66, 3.01, 25.46], [-0.12, 4.09, 23.87], [-0.75, 1.75, 23.55], [-1.55, 3.42, 21.96], [-9.22, -1.83, 21.64], [-0.64, 2.16, 20.05], [-1.27, -0.18, 19.73], [-3.77, -0.18, 31.51], [-2.05, 1.55, 31.19], [-2.86, 3.21, 29.6], [-3.49, 0.87, 29.28], [-1.94, 1.96, 27.69], [-2.57, -0.38, 27.37], [-3.38, 1.28, 25.78], [-4.01, 3.59, 25.46], [-2.46, 0.02, 23.87], [-3.09, 2.33, 23.55], [-3.9, -0.65, 21.96], [-2.18, 1.08, 21.64], [-2.98, 2.74, 20.05], [-3.61, 0.4, 19.73], [-6.12, 0.4, 31.51], [-4.4, 2.13, 31.19], [-5.2, -0.85, 29.6], [-5.84, 1.45, 29.28], [-4.29, 2.54, 27.69], [-4.92, 0.2, 27.37], [-5.73, 1.86, 25.78], [-6.36, -0.48, 25.46], [-4.81, 0.61, 23.87], [-5.44, 2.91, 23.55], [-6.25, -0.07, 21.96], [-4.53, 1.66, 21.64], [-5.33, 3.32, 20.05], [-5.96, 0.98, 19.73], [-8.47, 0.98, 31.51], [-6.75, 2.71, 31.19], [-7.55, -0.27, 29.6], [-8.18, 2.03, 29.28], [-6.64, -1.53, 27.69], [-7.27, 0.78, 27.37], [-8.07, 2.44, 25.78], [-8.7, 0.1, 25.46], [-7.16, 1.19, 23.87], [-7.79, -1.15, 23.55], [-8.59, 0.51, 21.96], [-6.88, 2.24, 21.64], [-7.68, -0.74, 20.05], [-8.31, 1.56, 19.73]], "relaxed_positions_A": [[-6.71, 0.77, 6.89], [-8.05, 1.55, 9.03], [-8.04, 0.0, 11.19], [-6.71, 0.78, 13.38], [-8.05, 1.58, 15.56], [-8.1, 0.06, 17.78], [-4.02, 0.77, 6.89], [-5.37, 1.55, 9.03], [-5.36, 0.0, 11.19], [-4.03, 0.78, 13.38], [-5.39, 1.56, 15.57], [-5.38, -0.02, 17.73], [-5.36, 3.1, 6.89], [-6.71, -0.78, 9.03], [-6.7, 2.33, 11.19], [-5.38, 3.11, 13.38], [-6.72, -0.75, 15.57], [-6.76, 2.39, 17.84], [-1.34, 0.77, 6.89], [-2.68, 1.55, 9.03], [-2.68, 0.0, 11.19], [-1.35, 0.78, 13.38], [-2.7, 1.56, 15.56], [-2.73, 0.02, 17.68], [-2.68, 3.1, 6.89], [-4.02, -0.78, 9.03], [-4.02, 2.33, 11.19], [-2.69, 3.1, 13.38], [-4.04, -0.78, 15.55], [-4.09, 2.31, 17.82], [-8.05, -1.55, 6.89], [-9.39, -0.78, 9.03], [-9.38, -2.32, 11.19], [-8.06, -1.54, 13.38], [-9.4, -0.73, 15.57], [-0.04, 0.1, 17.73], [-9.39, 0.77, 6.89], [-1.34, 3.87, 9.03], [-1.34, 2.33, 11.19], [-9.39, 0.79, 13.37], [-1.33, 3.89, 15.55], [-1.43, 2.39, 17.8], [-1.36, 3.89, 31.52], [-9.03, -1.35, 31.2], [-0.44, 2.64, 29.61], [-1.07, 0.3, 29.29], [-8.92, -0.94, 27.7], [-0.16, 3.69, 27.38], [-0.96, 0.7, 25.79], [-1.59, 3.01, 25.47], [-0.05, 4.07, 23.87], [-0.7, 1.77, 23.57], [-1.47, 3.38, 21.94], [-9.2, -1.84, 21.7], [-0.51, 2.02, 20.02], [-1.38, -0.21, 19.77], [-3.7, -0.17, 31.52], [-1.99, 1.55, 31.2], [-2.79, 3.22, 29.61], [-3.42, 0.88, 29.29], [-1.88, 1.96, 27.7], [-2.51, -0.38, 27.38], [-3.31, 1.29, 25.79], [-3.94, 3.59, 25.47], [-2.39, 0.01, 23.86], [-3.04, 2.36, 23.57], [-3.81, -0.66, 21.92], [-2.16, 1.1, 21.65], [-2.9, 2.7, 20.01], [-3.79, 0.48, 19.8], [-6.05, 0.41, 31.52], [-4.33, 2.13, 31.2], [-5.14, -0.85, 29.61], [-5.77, 1.46, 29.29], [-4.22, 2.54, 27.7], [-4.85, 0.2, 27.38], [-5.66, 1.87, 25.79], [-6.29, -0.47, 25.47], [-4.74, 0.59, 23.86], [-5.39, 2.93, 23.59], [-6.15, -0.11, 21.94], [-4.51, 1.7, 21.7], [-5.26, 3.22, 19.94], [-6.12, 1.0, 19.83], [-8.4, 0.99, 31.52], [-6.68, 2.71, 31.2], [-7.48, -0.27, 29.61], [-8.12, 2.04, 29.29], [-6.57, -1.52, 27.7], [-7.2, 0.78, 27.38], [-8.01, 2.45, 25.79], [-8.64, 0.11, 25.47], [-7.09, 1.16, 23.87], [-7.74, -1.14, 23.58], [-8.51, 0.46, 21.96], [-6.85, 2.23, 21.73], [-7.59, -0.91, 20.02], [-8.41, 1.55, 19.8]], "largest_force_eV_per_A": 0.072}, "run_times": ["structure search with the learned potential PET-MAD and D3 (98 atoms): 79 s on 16 vCPUs (Intel Xeon).", "r²SCAN+rVV10 relaxation of a slab in our DFT code, 3 runs (42 to 98 atoms): 62 to 1,529 s each on 16 vCPUs (AMD EPYC, Intel Xeon).", "r²SCAN+rVV10 single point of a slab in our DFT code (98 atoms): 4,706 s on 60 vCPUs (Intel Xeon).", "r²SCAN+rVV10 single point of a slab in our DFT code, 2 runs (42 to 56 atoms): 45 to 344 s each on 16 vCPUs (Intel Xeon)."]}